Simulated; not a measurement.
{"formula": "NaMnVSe3", "space_group": "P2_1/m", "property": "band gap", "method": {"name": "HSE06, without phonons or spin–orbit coupling", "program": "dft", "known_error": "In our tests on 44 magnetic insulators of 3d metals, HSE06 missed the measured gap, mostly an edge of absorption, by 0.7 eV on average, and was usually too wide."}, "notes": ["Whether the gap is direct is judged in the zone of the magnetic cell, which is twice as large as the crystal's primitive cell and folds its bands.", "HSE06 can open a false gap in a magnetic chalcogenide, pnictide or intermetallic compound of V, Cr, Fe, Co or Ni that is really a metal, or make a real gap far too wide: in one of our tests three times the measured one.", "The remaining notes are on the crystal's structure and ground state.", "r²SCAN can choose the wrong magnetic order, or give one to a crystal that really has none."], "caution": "The crystal's structure or ground state is in some doubt; see the notes after the results.", "structure": {"cell": {"a": 8.018, "b": 3.842, "c": 9.192, "beta": 108.26}, "sites": [["Na", "2e", 0.3085, 0.25, 0.271], ["Mn", "2e", 0.4151, 0.25, 0.8905], ["V", "2e", 0.8513, 0.25, 0.3808], ["Se", "2e", 0.3724, 0.25, 0.618], ["Se", "2e", 0.7384, 0.25, 0.036], ["Se", "2e", 0.953, 0.25, 0.6598]], "relaxed_in": "r²SCAN", "starting_structure": "a calculated one from the Open Quantum Materials Database"}, "values": {"band_gap_eV": 0.36, "gap_type": "direct", "least_direct_gap_eV": 0.36}, "ground_state": {"method": "r²SCAN", "program": "dft", "energy_above_hull_meV_per_atom": 36, "band_gap_eV": 0.27, "magnetic_order": "antiferromagnetic"}, "notes_on_the_results": {"notes": ["The remaining notes are on the crystal's structure and ground state.", "The crystal's relaxation moved far from the starting structure.", "Calculated moments can open a gap as narrow as this crystal's in one that is really a metal, as r²SCAN's do in TaSe₂, though a real gap may also be wider."]}, "run_times": {"this_property": ["HSE06 single point with band energies, 4 runs (24 atoms, 18 k-points, bands at 7 k-points, spin-polarised): 60 s to 1.7 min each on 32 vCPUs (Intel Xeon), summing to 5.6 min.", "PBEsol+U single point, 6 runs (24 atoms, 6 k-points, spin-polarised): 16 to 63 s each on 4 vCPUs (Intel Xeon), summing to 3.2 min.", "PBEsol+U search for the lowest filling of the orbitals (24 atoms, 6 k-points, spin-polarised, light settings): 3.5 min on 4 vCPUs (Intel Xeon).", "Together these used 3.4 vCPU-hours."]}}